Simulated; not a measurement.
{"formula": "SrMgF4", "space_group": "I4_1/a", "property": "electric field gradients and quadrupole couplings", "method": {"name": "r²SCAN", "program": "dft", "known_error": "In our tests on 74 crystals, 83 quadrupole couplings of various elements lay typically 10% from the measured ones, and within 25% four times in five, though small ones can be far off."}, "notes": ["The gradients are for atoms at rest. Vzz is the tensor's principal value of largest size. A coupling is the size of eQVzz/h, for the isotope's tabulated quadrupole moment Q (Stone, IAEA, INDC(NDS)-0833, 2021).", "The remaining notes are on the crystal's structure and ground state.", "The gap of a halide in r²SCAN is typically 25 to 35% too narrow, by our tests."], "caution": "The crystal's structure or ground state is in some doubt; see the notes after the results.", "values": {"sites": {"Sr": {"Vzz_1e21_V_per_m2": -1.56, "asymmetry": 0.0, "isotope": "87Sr", "quadrupole_coupling_size_MHz": 11.5, "highest_NQR_line_MHz": 1.92}, "Mg": {"Vzz_1e21_V_per_m2": 0.97, "asymmetry": 0.0, "Vzz_axis": "along c", "isotope": "25Mg", "quadrupole_coupling_size_MHz": 4.66, "highest_NQR_line_MHz": 1.4}, "F": {"Vzz_1e21_V_per_m2": 2.72, "asymmetry": 0.32}}}, "structure": {"origin_choice": 2, "cell": {"a": 5.425, "c": 11.527}, "sites": [["Sr", "4a", 0, 0.25, 0.125], ["Mg", "4b", 0, 0.25, 0.625], ["F", "16f", 0.166, 0.0026, 0.7108]], "relaxed_in": "r²SCAN", "starting_structure": "a calculated one from the Alexandria database"}, "ground_state": {"method": "r²SCAN", "program": "dft", "energy_above_hull_meV_per_atom": 65, "magnetic_order": "none"}, "notes_on_the_results": {"notes": ["The remaining notes are on the crystal's structure and ground state.", "Another structure of this formula, a measured one (COD 2012071) in space group P2_1, lies 49 meV per atom below the crystal."]}, "run_times": {"this_property": ["r²SCAN single point with electric field gradients (12 atoms, 245 k-points): 7 s on 4 vCPUs (AMD EPYC)."]}}